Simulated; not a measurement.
{"formula": "Zr3Ni7As4", "space_group": "C2/m", "property": "optical response and colour of a metal", "method": {"name": "r²SCAN", "program": "dft", "known_error": "In our tests on 21 metals, its reflectance near 633 nm missed the measured one by 4 percentage points in the median, but by 19 to 28 in copper, TiN and AuAl₂, and in an earlier test by 38 in VN."}, "notes": ["The spectrum is that of independent particles, without local fields or spin–orbit coupling. The free electrons' damping isn't calculated, but taken as 0.1 eV. The transitions between bands are smeared by 0.1 eV, and their lifetimes, which would smooth peaks and dips, are left out.", "A reflectance is a flat surface's at normal incidence, and the colour is that of its mirror reflection in daylight. They and ε are means over polarisations. The film is free-standing and has that mean ε, and the sunlight is AM1.5G. The sphere is far smaller than the wavelength, and a value for a range is a mean over photon energy.", "The lowest plasmon is taken as the first energy at which ε₁ rises through zero with an ε₂ under 2, or under 5 if that zero is sharp. The strongest peak of energy loss can lie far higher. Over 8 eV ε₁ often grazes zero, so the plasmon can be many eV wide, and another zero could have counted. Its energy hasn't been tested against measurement."], "structure": {"cell": {"a": 14.323, "b": 3.806, "c": 8.773, "beta": 125.54}, "sites": [["Zr", "2a", 0, 0, 0], ["Zr", "4i", 0.3229, 0, 0.33], ["Ni", "2c", 0, 0, 0.5], ["Ni", "4i", 0.1589, 0, 0.4262], ["Ni", "4i", 0.3131, 0, 0.9788], ["Ni", "4i", 0.4899, 0, 0.6993], ["As", "4i", 0.1111, 0, 0.8282], ["As", "4i", 0.3398, 0, 0.7372]], "relaxed_in": "r²SCAN", "starting_structure": "a guess, made by putting other elements into another crystal's structure, and relaxing or resizing it with learned potentials"}, "values": {"unscreened_plasma_energy_of_free_electrons_eV": 2.08, "least_unscreened_plasma_energy_over_polarisations_eV": 1.63, "polarisation_of_plasmon_and_onset": "in the direction in which the crystal conducts best", "lowest_plasmon_eV": 19.43, "interband_onset_eV": null, "reflectance_percent": {"450 nm": 48, "550 nm": 49, "633 nm": 51, "650 nm": 51}, "permittivity_at_633_nm": {"ε1": 5.0, "ε2": 21}, "interband_ε2": {"0.5 eV": 53, "0.75 eV": 33, "1 eV": 29, "1.25 eV": 28, "1.5 eV": 25, "2 eV": 20, "3 eV": 15, "5 eV": 9.1}, "colour_CIELAB": {"L*": 76, "a*": 1, "b*": 1, "C*": 2}, "sunlight_absorbed_by_an_opaque_piece_percent": 47, "daylight_through_a_10_nm_film_percent": 24, "width_of_hyperbolic_range_eV": 0.0, "absorption_of_a_small_sphere_in_water_um2_per_um3": {"400 to 700 nm": 13, "700 to 1350 nm": 4.6}, "mean_interband_ε2_from_800_to_2500_nm": 32}, "ground_state": {"method": "r²SCAN", "program": "dft", "energy_above_hull_meV_per_atom": 0, "magnetic_order": "none"}, "notes_on_the_results": {"notes": ["The free electrons' plasma energy is 2.08 eV (2.3 along b, 2.2 at 21° from c and 1.6 at 57° from a). The plasmon is given for light polarised in the direction in which the crystal conducts best. That polarisation's ε₁ first rises through zero at 0.69 eV, but with an ε₂ of 34 that is too damped to count as a plasmon. The lowest zero that is sharp, or has little loss, is the plasmon at 19.43 eV.", "For light polarised in the direction in which the crystal conducts best, the ε₂ of the transitions between bands is already over 1 at 0.3 eV, the lowest energy that is looked at, so no onset is given. A clear window, in which it stays under 1 just above the plasmon, is looked for only where the plasmon lies under 5 eV.", "At 633 nm, depending on the polarisation, the reflectance runs from 49 to 53%, a contrast of 4 points.", "The absorption of a small sphere of it in water has no strong, clear peak between 0.5 and 5 eV, but rises to 47 μm² per μm³ by 5 eV. The sphere's plasmon needs ε₁ near −3.5 and a small ε₂.", "From 5.64 eV to 7.11 eV, ε₁ is negative for one polarisation and positive for another, and that is the widest of several such stretches. But to count as hyperbolic it has to be larger in size than ε₂ in both, and no such range is 0.05 eV wide. Within that stretch it comes nearest at 6.08 eV, where ε is −0.75 + 8.6i nearly perpendicular to the bc plane and 0.79 + 7.6i at 7° from c."]}, "run_times": {"this_property": ["r²SCAN single point with independent-particle optics (14 atoms, 324 k-points, 162-point k-mesh for the optics, 223 bands, k·p interpolation between the k-points): 58 s on 16 vCPUs (AMD EPYC)."]}}